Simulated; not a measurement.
{"material": "H-WTe₂ on PtS₂, parallel", "series": ["One layer on PtS₂, parallel, on a common lattice: the upper layer changes", "H-WTe₂ on one layer, parallel, on a common lattice: the lower layer changes"], "method": "Plane-wave PAW DFT in VASP, with static nuclei and a dipole correction, for a free-standing stack. It's relaxed in r²SCAN+rVV10 at 400 eV and 12×12 k-points, and again in each of rev-vdW-DF2, optB86b-vdW and LDA, on that method's own lattice. The layers are strained to one lattice, at which their tensions cancel, so there is no moiré. HSE06-D3(BJ) gives single points on the r²SCAN+rVV10 structures, at 350 eV and 9×9 k-points. Levels are generalised Kohn–Sham ones, on the mesh and the lines of symmetry, or for HSE06 on its mesh and at the main method's edges and valleys. Spin–orbit coupling is left out unless it's named, and starts with spin were tried in r²SCAN+rVV10. Each layer's type of structure is assumed, and it may never have been made in that form. The whole upper layer is shifted along the cell's long diagonal, and at each shift only its mean place in the plane is held. Each stacking keeps its symmetry, which in the hollows is threefold. Barriers and stresses are read from a Fourier series through those energies and slopes. Real bilayers switch by moving their walls, so the barrier gives no coercive field. The FFT grids are set by hand, so that compared runs share them, and VASP warns wherever one is under its accurate size.", "definitions": "In the eclipsed stacking the facing anions lie over each other, and the hollow ones are a third and two thirds of the cell's long diagonal from it. A stacking's letters are its planes' sites from the bottom, with capitals for the anions and a space between layers. Two layers are parallel if the sites run the same way from the first plane of each to its second. The binding energy is against the layers alone on the same lattice, per area of one interface, and a spacing is between the facing planes of atoms. The potential's step is the electrostatic potential in the vacuum above less that below, and so is positive where the dipole points up. An electron's vacuum level is that much higher below than above. The polarisation is the dipole per area, which is ε₀ times the step. The moved electrons are those that cross the middle of a gap as the layers are put together.", "known_errors": ["Against measurements, r²SCAN+rVV10's mean absolute error, as a share of their mean, is 16% for the steps of BN's and four dichalcogenides' parallel stacks of 2 to 6 layers (chiefly Wang et al., arXiv:2108.07659, and Cao et al., arXiv:2407.20303; 14 values, mostly too low; 18% in changes between like cases, with 13 of 16 the right way; mark met); 2.8% for a BN bilayer's steps up to 1.7 GPa (arXiv:2609.30491; 5 values, mostly too high; 13% in changes between like cases, with 10 of 10 the right way; mark met); 6% for the splittings at K between the layers of WSe₂ (2 values; 36% in changes between like cases, with 1 of 1 the right way; mark met); 7% for bilayers' shear modes (10 values, mostly too low; 29% in changes between like cases, with 4 of 4 the right way; mark met); 6% for their breathing modes (7 values, mostly too low; 48% in changes between like cases, with 5 of 5 the right way; mark met); 51% for a shear wall's width in WS₂ (Weston et al., arXiv:1911.12664, who don't define it; 1 value, too high; mark missed); 0.3% for hexagonal layers' lattice constants, against their bulk crystals' (11 values, mostly too high; 2.2% in changes between like cases, with 53 of 53 the right way; mark met); 1.6% for the distances between layers' middles, against their bulk crystals' (13 values, mostly too high; 3.4% in changes between like cases, with 67 of 67 the right way; mark met). The marks are our own, and were set beforehand.", "Barriers and binding energies weren't checked against measurements. In an early sample of these bilayers, the bridge's energy differs from the RPA's by 6% (40 cases, and 30% at worst) in r²SCAN+rVV10, and by 77% (40 cases, mostly above, and 124% at worst) in HSE06-D3(BJ). Neither the RPA nor HSE06-D3(BJ) has its own spacings, on which that energy depends steeply.", "The LDA has no long-range dispersion. Its binding energies in an early sample of bilayers differ from r²SCAN+rVV10's by 34% (144 cases, mostly below, and 50% at worst).", "In an early sample, Quantum ESPRESSO differs from VASP by 7% (47 cases, mostly below, and at worst −9.9 against +1.9 mV) in the step, and 11% (56 cases, mostly below, and 18% at worst) in the bridge's energy. Each such percentage is the sum of the differences' sizes over the sum of the values'. A later case can differ by more than the sample's worst.", "A Janus layer's own step differs between the codes through Quantum ESPRESSO's potentials, which were made for PBE. In one MoSSe layer its step is 11% under VASP's with PseudoDojo's and 5% over with SG15's, while harder potentials move VASP's by under 2%.", "Band edges and gaps weren't checked against measurements. These methods' gaps, HSE06's included, are usually under a free layer's quasiparticle gap."], "layers_from_the_bottom": [{"layer": "PtS₂", "structure": "octahedral (T)", "r²SCAN+rVV10": {"own_lattice_constant_A": 3.527, "strain_percent": 0.18, "size_of_its_own_step_V": 0.0}}, {"layer": "H-WTe₂", "structure": "trigonal prismatic (H)", "r²SCAN+rVV10": {"own_lattice_constant_A": 3.541, "strain_percent": -0.2, "size_of_its_own_step_V": 0.0}}], "symmetry": "The two hollow stackings aren't related by symmetry, so they can differ in energy, and their dipoles needn't be opposite.", "lattice_constant_A": {"r²SCAN+rVV10": 3.534, "rev-vdW-DF2": 3.539, "optB86b-vdW": 3.535, "LDA": 3.496}, "binding_energy_in_the_lower_hollow_meV_per_A2": {"r²SCAN+rVV10": 20.99, "LDA": 14.48}, "stackings": {"first hollow": {"sites": "AbC AbA", "spacing_A": {"r²SCAN+rVV10": 3.261, "rev-vdW-DF2": 3.103, "optB86b-vdW": 3.119, "LDA": 2.943}, "potential's_step_mV": {"r²SCAN+rVV10": 338.2, "rev-vdW-DF2": 438.1, "optB86b-vdW": 425.4, "LDA": 476.6, "HSE06-D3(BJ)": 245.1}, "upward_force_left_on_the_upper_layer_eV_per_A_per_cell": {"HSE06-D3(BJ)": -0.161}, "electrons_moved_up_1e12_per_cm2": {"r²SCAN+rVV10": [-10.32]}, "shear_mode_of_rigid_layers_per_cm": {"r²SCAN+rVV10": 13.9, "rev-vdW-DF2": 16.2, "optB86b-vdW": 15.9, "LDA": 19.1}, "breathing_mode_of_rigid_layers_per_cm": {"r²SCAN+rVV10": 22.7, "rev-vdW-DF2": 23.2, "optB86b-vdW": 23.0, "LDA": 22.7}, "gap_eV": {"r²SCAN+rVV10": 0.564, "rev-vdW-DF2": 0.554, "optB86b-vdW": 0.552, "LDA": 0.717, "HSE06": 0.856}, "valence_and_conduction_edges_against_the_vacuum_above_eV": {"r²SCAN+rVV10": [-4.871, -4.307], "rev-vdW-DF2": [-4.915, -4.361], "optB86b-vdW": [-4.866, -4.314], "LDA": [-4.983, -4.266], "HSE06": [-4.987, -4.131]}, "their_places": {"r²SCAN+rVV10": ["K, with 2% and 98% on the layers from the bottom", "0.46 of the way from Γ to M, with 92% and 8% on the layers from the bottom"], "rev-vdW-DF2 with spin–orbit coupling": ["K, with 7% and 93% on the layers from the bottom", "0.50 of the way from Γ to M, with 87% and 13% on the layers from the bottom"], "HSE06": ["K, with 1% and 99% on the layers from the bottom", "0.46 of the way from Γ to M, with 93% and 7% on the layers from the bottom"]}}, "second hollow": {"sites": "AbC BcB", "energy_over_the_first_hollow_meV_per_cell": {"r²SCAN+rVV10": -16.98, "optB86b-vdW": -13.64, "LDA": -19.45, "HSE06-D3(BJ)": -11.4}, "spacing_A": {"r²SCAN+rVV10": 3.253, "rev-vdW-DF2": 3.144, "optB86b-vdW": 3.15, "LDA": 3.028}, "potential's_step_mV": {"r²SCAN+rVV10": 305.7, "rev-vdW-DF2": 382.0, "optB86b-vdW": 373.7, "LDA": 386.3, "HSE06-D3(BJ)": 205.9}, "upward_force_left_on_the_upper_layer_eV_per_A_per_cell": {"HSE06-D3(BJ)": -0.163}, "electrons_moved_up_1e12_per_cm2": {"r²SCAN+rVV10": [-9.25]}, "shear_mode_of_rigid_layers_per_cm": {"r²SCAN+rVV10": 15.8, "rev-vdW-DF2": 16.5, "optB86b-vdW": 16.5, "LDA": 18.3}, "breathing_mode_of_rigid_layers_per_cm": {"r²SCAN+rVV10": 26.8, "rev-vdW-DF2": 28.0, "optB86b-vdW": 27.7, "LDA": 29.8}, "gap_eV": {"r²SCAN+rVV10": 0.536, "rev-vdW-DF2": 0.514, "optB86b-vdW": 0.512, "LDA": 0.615, "HSE06": 0.844}, "valence_and_conduction_edges_against_the_vacuum_above_eV": {"r²SCAN+rVV10": [-4.896, -4.36], "rev-vdW-DF2": [-4.949, -4.435], "optB86b-vdW": [-4.898, -4.386], "LDA": [-5.036, -4.421], "HSE06": [-5.007, -4.163]}, "their_places": {"r²SCAN+rVV10": ["K, with 2% and 98% on the layers from the bottom", "0.70 of the way from Γ to K, with 95% and 5% on the layers from the bottom"], "rev-vdW-DF2 with spin–orbit coupling": ["K, with 7% and 93% on the layers from the bottom", "0.70 of the way from Γ to K, with 90% and 10% on the layers from the bottom"], "HSE06": ["K, with 1% and 99% on the layers from the bottom", "0.70 of the way from Γ to K, with 95% and 5% on the layers from the bottom"]}}, "bridge": {"sites": "midway between the hollows", "energy_over_the_first_hollow_meV_per_cell": {"r²SCAN+rVV10": 9.27, "LDA": 14.66, "HSE06-D3(BJ)": 28.94}, "spacing_A": {"r²SCAN+rVV10": 3.382, "LDA": 3.167}, "potential's_step_mV": {"r²SCAN+rVV10": 278.9, "LDA": 360.1, "HSE06-D3(BJ)": 188.7}, "upward_force_left_on_the_upper_layer_eV_per_A_per_cell": {"HSE06-D3(BJ)": -0.152}}, "eclipsed": {"sites": "AbC CaC", "energy_over_the_first_hollow_meV_per_cell": {"r²SCAN+rVV10": 74.37, "optB86b-vdW": 81.79, "LDA": 77.39, "HSE06-D3(BJ)": 157.46}, "spacing_A": {"r²SCAN+rVV10": 3.95, "rev-vdW-DF2": 3.844, "optB86b-vdW": 3.845, "LDA": 3.836}, "potential's_step_mV": {"r²SCAN+rVV10": 127.5, "rev-vdW-DF2": 186.8, "optB86b-vdW": 178.5, "LDA": 162.7, "HSE06-D3(BJ)": 65.3}, "upward_force_left_on_the_upper_layer_eV_per_A_per_cell": {"HSE06-D3(BJ)": -0.12}}}, "sliding_between_the_hollows": {"change_in_the_step_from_the_first_to_the_second_mV": {"r²SCAN+rVV10": -32.4, "rev-vdW-DF2": -56.1, "optB86b-vdW": -51.7, "LDA": -90.3, "HSE06-D3(BJ)": -39.2}, "half_the_change_in_polarisation_pC_per_m": {"r²SCAN+rVV10": 0.143, "rev-vdW-DF2": 0.248, "optB86b-vdW": 0.229, "LDA": 0.4, "HSE06-D3(BJ)": 0.174}, "methods_agree_on_that_change's_sign": "yes", "methods_agree_on_the_lower_hollow": "yes", "barrier_from_the_lower_hollow_meV_per_cell": {"r²SCAN+rVV10": 27.54, "LDA": 36.21}, "barrier_from_the_lower_hollow_meV_per_A2": {"r²SCAN+rVV10": 2.547, "LDA": 3.42}, "barrier_from_the_higher_hollow_meV_per_cell": {"r²SCAN+rVV10": 10.57, "LDA": 16.76}, "largest_shear_stress_out_of_the_lower_hollow_MPa": {"r²SCAN+rVV10": 531.0, "optB86b-vdW": 554.0, "LDA": 700.0}}, "r²SCAN+rVV10_along_the_long_diagonal": {"shift_from_the_eclipsed_stacking_A": [0.0, 1.02, 2.04, 2.55, 3.06, 3.57, 4.08, 5.101], "energy_meV_per_cell": [74.37, 46.36, 0.0, 7.67, 9.27, -4.34, -16.98, 42.41], "spacing_A": [3.95, 3.674, 3.261, 3.337, 3.382, 3.323, 3.253, 3.656], "potential's_step_mV": [127.5, 197.7, 338.2, 305.8, 278.9, 288.0, 305.7, 196.7]}, "r²SCAN+rVV10_structure_in_the_second_hollow": {"cell_A": [[3.0603, -1.7669, 0.0], [3.0603, 1.7669, 0.0], [0.0, 0.0, 24.0]], "fractional_positions": {"S": "0.0000 0.0000 0.3052; 0.6667 0.6667 0.4089", "Pt": "0.3333 0.3333 0.3571", "Te": "0.3333 0.3333 0.5445; 0.3333 0.3333 0.6948", "W": "0.6667 0.6667 0.6197"}}, "run_times": ["r²SCAN+rVV10 relaxation in VASP, 15 runs (3 to 6 atoms): 51 to 401 s each on 8 vCPUs (AMD EPYC, Intel Xeon).", "r²SCAN+rVV10 relaxation in VASP, 6 runs (6 atoms): 283 to 591 s each on 16 vCPUs (AMD EPYC, Intel Xeon).", "r²SCAN+rVV10 single point and bands in VASP, 2 runs (6 atoms): 94 to 145 s each on 16 vCPUs (AMD EPYC, Intel Xeon).", "r²SCAN+rVV10 single points in VASP, 2 runs (6 atoms): 527 to 641 s each on 8 vCPUs (AMD EPYC).", "rev-vdW-DF2 relaxation in VASP, 18 runs (3 to 6 atoms): 27 to 359 s each on 8 vCPUs (AMD EPYC, Intel Xeon).", "rev-vdW-DF2 single point and bands in VASP, 2 runs (6 atoms): 129 to 240 s each on 8 vCPUs (AMD EPYC).", "rev-vdW-DF2 single point and bands with spin–orbit coupling in VASP, 2 runs (6 atoms): 550 to 572 s each on 16 vCPUs (AMD EPYC).", "rev-vdW-DF2 single points in VASP, 2 runs (6 atoms): 183 to 257 s each on 8 vCPUs (AMD EPYC).", "optB86b-vdW relaxation in VASP, 18 runs (3 to 6 atoms): 27 to 549 s each on 8 vCPUs (AMD EPYC, Intel Xeon).", "optB86b-vdW single point and bands in VASP, 2 runs (6 atoms): 107 to 139 s each on 8 vCPUs (AMD EPYC).", "optB86b-vdW single points in VASP, 2 runs (6 atoms): 296 to 300 s each on 8 vCPUs (AMD EPYC, Intel Xeon).", "LDA relaxation in VASP, 18 runs (3 to 6 atoms): 20 to 595 s each on 8 vCPUs (AMD EPYC, Intel Xeon).", "LDA single point and bands in VASP, 2 runs (6 atoms): 97 to 124 s each on 8 vCPUs (AMD EPYC).", "LDA single points in VASP, 2 runs (6 atoms): 155 to 229 s each on 8 vCPUs (AMD EPYC, Intel Xeon).", "HSE06-D3(BJ) single point in VASP, 4 runs (6 atoms): 1,042 to 1,903 s each on 32 vCPUs (AMD EPYC).", "r²SCAN+rVV10 single points with spin in VASP, 2 runs (6 atoms): 392 to 667 s each on 8 vCPUs (AMD EPYC).", "r²SCAN+rVV10 single points of the layers, together and alone, in VASP, 2 runs (6 atoms): 169 to 256 s each on 8 vCPUs (AMD EPYC, Intel Xeon)."]}